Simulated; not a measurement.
{"property": "adsorption energy", "adsorbate": "OH", "adsorbate_name": "hydroxyl radical", "adsorbate_formula": "HO", "surface": "bare tetragonal SrTiO₃(001), SrO-ended", "series": ["Adsorption of OHx on bare tetragonal SrTiO₃(001), SrO-ended, changing the number of H", "Adsorption of the radicals CH3, NH2, OH and F on bare tetragonal SrTiO₃(001), SrO-ended, changing the element", "Adsorption of OH on bare TiO₂ and SrTiO₃, changing the form and face"], "definition": "The energy of the slab with one adsorbate, less those of the relaxed clean slab and the free adsorbate, so that a negative one means binding. It has no zero-point, thermal or spin–orbit term.", "method": "Plane-wave PAW DFT, with a dipole correction and Gaussian smearing of 0.01 eV, extrapolated to none. r²SCAN+rVV10 relaxed the slabs at a cutoff of 570 eV with a shifted 2×2 mesh. rev-vdW-DF2, RPBE-D3, HSE06-D3 and ωB97M-V are self-consistent single points on those structures, at 510 eV (570 for ωB97M-V). D3 is the dftd3 library's, with zero damping for RPBE and Becke–Johnson damping for HSE06. The free adsorbate is in a box, at Γ. The DFT code's cutoffs are the middle of a smooth edge, and its single points have its search for lower electronic states. Its runs with the adsorbate are spin-polarised, with the total moment held.", "slab": "The slab was cut from the bulk crystal, with 5 planes, of which the lowest 2 are held. Its back is bare and relaxed. Its cell has 24 Sr, 56 O and 16 Ti, and one adsorbate on one side, which is 0.83 per nm².", "search": "The learned potential PET-MAD with D3 proposed poses from 80 starts and 24 further moves, and a second search proposed other sites for a product. DFT took a few steps in 9 trials, and went on to relax 4. The search was for the whole molecule, and didn't look for its reactions, whose products may lie much lower. Starts were put in contact, so a barrier may lie between the gas and a structure here.", "known_errors": "Against 25 measured energies of small molecules on bare MgO, TiO₂ and ZnO, r²SCAN+rVV10 passed our check. It missed them by 0.12 eV on average (20% of their mean), always binding too strongly, and changes between like cases by 0.08 eV (23%). The other methods' errors in the energies were 9% in rev-vdW-DF2, 17% in RPBE-D3, 24% in HSE06-D3 and 19% in ωB97M-V. None of those adsorbates was a radical or a reactive fragment, so this case counts as unchecked. In 76 adsorptions of molecules on silicon and, less often, its oxide and nitride, mostly weak ones, the mean differences from our values corrected to CCSD(T) were 8% (0.05 eV) for r²SCAN+rVV10, 10% for rev-vdW-DF2, 12% for ωB97M-V, 15% for RPBE-D3 and 17% for HSE06-D3. In 70 random cases, two searches that were at least as thorough as this one differed by over 0.05 eV in five (by up to 1.2 eV, or about 50%), and in a sixth only one of them found a minimum with the molecule whole. So a lower structure is missed in a few per cent or more. In 25 cases, 1.3 to 2 times the area moved the energy by 0.02 eV on average (1%), and 0.19 at most. In 27 cases on nine crystalline faces, a slab half as thick again moved it by 0.01 eV on average (1%) and 0.08 at most, but on rutile TiO₂(110) the thickness moved it by up to 0.3 eV (12%).", "notes": ["This slab is the plain cut of the crystal's low-temperature form, and leaves out any reconstruction of the real face."], "adsorption_energy_eV": {"r²SCAN+rVV10": -1.83, "rev-vdW-DF2": -1.98, "RPBE-D3": -1.86, "HSE06-D3": -1.62, "ωB97M-V": -1.55}, "agreement": "The 5 functionals agree on the sign. They span 0.43 eV, or 23% of r²SCAN+rVV10's value.", "in_r²SCAN+rVV10": {"geometry": {"about": "A bond here is a distance within 0.4 Å of the sum of two covalent radii, or 0.3 Å with H.", "binding": "Its O is bonded to 2 Sr of the surface.", "bonds_to_the_surface": {"adsorbate O to surface Sr (which had bonds to 8 O)": {"ang": [2.52, 2.52], "bond_index_ICOBI": [0.15, 0.15]}}, "height_of_its_lowest_O_over_the_outermost_O_and_Sr_ang": 1.58, "its_most_changed_bonds_free_and_adsorbed_ang": {"O–H": [[0.973, 0.961]]}, "largest_move_in_the_slab_but_for_H_ang": {"O": 0.37}, "shortest_distance_to_its_periodic_images_ang": 10.45}, "parts_of_the_energy_eV": {"straining_the_slab": 0.71, "straining_the_adsorbate": 0.01, "joining_the_two_in_those_shapes": -2.55}, "rVV10's_term_within_the_whole_eV": -0.07, "bader_charges_e": {"net_on_the_adsorbate's_atoms": -0.62, "at_its_closest_bonds_before_and_after": {"adsorbate O": [-0.56, -1.16], "surface Sr (which had bonds to 8 O)": [1.61, 1.64]}}, "dipole_of_the_free_adsorbate_debye": 1.64, "shift_of_the_vacuum_level_on_adsorption_eV": 0.38, "moments_muB": {"free_adsorbate": 1.0, "clean_slab": 0.0, "slab_with_the_adsorbate": 1.0, "of_which_on_the_adsorbate_by_hirshfeld": 0.29, "largest_on_an_atom_of_the_slab": {"O": 0.6}}, "vibrations": {"about": "Harmonic and unscaled. The slab is fixed but for atoms bonded to the adsorbate (unless 6.5 or more times as heavy as their partner), so some modes are partly the slab's. The zero-point change is with all of it fixed. The adsorbed list has only modes with over 12% of their kinetic energy on the adsorbate. Modes against the surface are rough, and those under 100 cm⁻¹ aren't listed.", "free_per_cm": [3716], "adsorbed_per_cm": [3835, 535, 384, 273, 239, 200, 130], "change_of_zero_point_energy_on_adsorption_eV": 0.11}, "other_relaxed_structures": [{"binding": "It is split into O (bonded to the surface's Sr and Ti) and H (bonded to the surface's O). Within the adsorbate 1 O–H bond opened. Within the slab 1 Ti–O and 2 Sr–O bonds opened.", "energy_from_the_same_zero_eV": -1.83}], "structure": {"about": "In Å, from the slab's nearest atom, with z along the outward normal.", "cell_ang": [[11.005, 0.0, 0.0], [0.0, 11.005, 0.0], [0.0, 0.0, 25.0]], "adsorbate": ["O 1.29 -1.33 1.44", "H 0.72 -0.75 1.96"], "nearest_atoms_of_the_slab": ["O 0.00 0.00 0.00", "Sr 2.97 -0.31 -0.13", "Sr 0.27 -3.02 -0.12", "O 3.15 -3.16 -0.10", "O 1.54 -1.68 -1.84", "Ti 0.25 -0.27 -2.08", "Sr -2.55 -0.26 -0.24", "Sr 0.24 2.55 -0.24", "Ti 3.01 -3.02 -1.96", "O 1.69 1.03 -1.98"]}}, "orbital_levels_from_the_vacuum_eV": {"about": "A thin slab's edges differ from a thick crystal's, and may be those of either face. An empty level within 1.2 eV of the vacuum is left out.", "r²SCAN+rVV10": {"clean_slab_over_the_whole_zone": {"highest_filled": -4.12, "lowest_empty": -1.72}, "free_adsorbate": {"highest_filled": -7.69, "lowest_empty": -5.34}, "clean_slab_on_the_mesh": {"highest_filled": -4.13, "lowest_empty": -1.39}, "with_the_adsorbate_on_the_mesh": {"highest_filled": -4.49, "lowest_empty": -3.1, "shares_of_those_on_the_adsorbate": [0.0, 0.28]}}, "HSE06": {"clean_slab_over_the_whole_zone": {"highest_filled": -4.76, "lowest_empty": -1.23}, "free_adsorbate": {"highest_filled": -8.82, "lowest_empty": -4.72}, "with_the_adsorbate_on_the_mesh": {"highest_filled": -5.15, "lowest_empty": -2.59, "shares_of_those_on_the_adsorbate": [0.0, 0.26]}}}, "runs_below": "They are those on the slab with its adsorbate, and any that ran out of memory. The references' had like inputs, and are left out with their warnings. The first steps were stopped after six on purpose, which the DFT code can call a failure.", "run_times": ["search for poses with the learned potential PET-MAD-S 1.6.0 and D3 (98 atoms): 635 s on 16 vCPUs (AMD EPYC).", "r²SCAN+rVV10 first steps from several poses in the DFT code, 3 runs (98 atoms): 1,252 to 3,076 s each on 8 vCPUs (AMD EPYC, Intel Xeon).", "r²SCAN+rVV10 relaxation, 4 runs (98 atoms): 479 to 1,045 s each on 8 vCPUs (AMD EPYC, Intel Xeon).", "relaxations with a learned potential, and not DFT (98 atoms): 12 s on one shared H100.", "run in the DFT code that needed more memory: 365 s on 8 vCPUs (Intel Xeon).", "r²SCAN+rVV10 forces at displaced structures, for vibrations, in the DFT code (98 atoms): 1,962 s on 16 vCPUs (Intel Xeon).", "r²SCAN+rVV10 single point, 2 runs (98 atoms): 204 to 429 s each on 16 vCPUs (AMD EPYC).", "rev-vdW-DF2 and RPBE single points (98 atoms): 550 s on 16 vCPUs (Intel Xeon).", "HSE06 single point (98 atoms): 3,254 s on 16 vCPUs (Intel Xeon).", "run in the DFT code that needed more memory: 5,970 s on 16 vCPUs (Intel Xeon).", "ωB97M-V single point (98 atoms): 3,897 s on 32 vCPUs (AMD EPYC)."]}